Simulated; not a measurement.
{"formula": "La4NiIn12", "space_group": "Im-3m", "property": "orbital make-up of the electronic states", "method": {"name": "r²SCAN, with Löwdin's projections of the states", "program": "our DFT code", "known_error": "In our tests on 61 crystals, our DFT code and VASP agreed within 0.05 eV on a centre and 1 point on a share nine times in ten, but another choice of orbitals often changes a share by 10 to 60% of itself, and typically moves a centre by 0.1 eV, or by 0.3 for an early metal's d and 0.7 for a metal's p."}, "notes": ["Our DFT code projects the states on free atoms' orbitals, made orthogonal by Löwdin's method, and our own script averages over energy, so counts and shares are approximate.", "A shell's centre is the mean energy of the middle 80% of its filled states, over all its element's atoms, and its marks are the means around their 10% and 90% points. Its count includes its share of the bonds, so a formally empty shell has one too.", "Energies are from the Fermi level, and states are counted down to −12 eV, or −17 for La 5d, In 5s and In 5p. A shell may have gaps between its marks, so its centre is a mean and needn't be a level. Weight in a distant band can pull a mark far out, and the centre too.", "Densities of states are of both spins, and are converged to about 5%, except beside narrow peaks and in dips. Those at the Fermi level are averaged over about 0.1 eV, so beside a steep edge they take in its tail.", "The rest of the states lies in shells that aren't named, such as most elements' outer s, or in no orbital, as between the atoms. Most metals' empty p shells aren't projected on, so their neighbours' counts and shares take in part of that weight.", "The d shell of La is wide enough to take in part of the neighbours' states, so its weight in the filled states and at the Fermi level can be too high.", "The f shell of La is empty in the free atom, so its count is mixed in from other states, and its weight in the filled states and at the Fermi level depends much on the projection.", "These states are calculated without spin–orbit coupling, which would split In 5p."], "structure": {"cell": {"a": 9.552}, "sites": [["La", "8c", 0.25, 0.25, 0.25], ["Ni", "2a", 0, 0, 0], ["In", "12d", 0.25, 0, 0.5], ["In", "12e", 0.2767, 0, 0]], "relaxed_in": "r²SCAN", "starting_structure": "a calculated one from the Alexandria database"}, "values": {"filled_shells": {"La 5d": {"electrons_per_atom": 2.4, "centre_eV": -2.16, "lower_mark_eV": -5.8, "upper_mark_eV": -0.5}, "La 4f": {"electrons_per_atom": 0.1, "centre_eV": -1.24, "lower_mark_eV": -4.0, "upper_mark_eV": -0.2}, "Ni 3d": {"electrons_per_atom": 8.9, "centre_eV": -1.87, "lower_mark_eV": -2.7, "upper_mark_eV": -1.0}, "In 5s": {"electrons_per_atom": 1.1, "centre_eV": -5.35, "lower_mark_eV": -7.9, "upper_mark_eV": -2.4}, "In 5p": {"electrons_per_atom": 1.9, "centre_eV": -2.65, "lower_mark_eV": -6.7, "upper_mark_eV": -0.7}}, "states_at_the_fermi_level_per_eV_per_atom": 0.26, "mean_states_per_eV_per_atom_in_ranges_from_the_fermi_level": {"−1.5 to 0 eV": 0.59, "−0.3 to 0 eV": 0.35, "0 to 0.3 eV": 0.39, "0 to 1.5 eV": 0.56}, "shares_at_the_fermi_level_percent": {"In 5p": 40, "La 5d": 30, "In 5s": 14, "La 4f": 7, "Ni 3d": 6, "the rest": 3}, "states_at_the_fermi_level_per_eV_per_atom_of_its_element": {"La 5d": 0.33, "La 4f": 0.076, "Ni 3d": 0.26, "In 5s": 0.051, "In 5p": 0.14}}, "ground_state": {"method": "r²SCAN", "program": "our DFT code", "energy_above_hull_meV_per_atom": 1, "magnetic_order": "none"}, "notes_on_the_results": {"notes": ["Within 1.5 eV of the Fermi level the density of states, per eV and atom and averaged over about 0.1 eV, is highest (0.98) at the upper end of that range. Within 1.5 eV of the Fermi level it is lowest (0.25) at +0.05 eV."]}, "run_times": {"this_property": ["Our DFT code, r²SCAN single point with density of states (17 atoms, 6×6×6 k-mesh, 10×10×10 k-mesh for the density of states): 30 s on 16 vCPUs (AMD EPYC)."]}}